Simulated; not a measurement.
{"material": "amorphous Si₇₁H₂₄B₅ at 1.995 g/cm³", "nominal_atomic_percent": {"B": 5.0, "H": 24.0, "Si": 71.0}, "how_its_cells_were_made": "Learned potentials (NEPs) cooled 6 melts of about 119 atoms (starting temperature 2100 to 2500 K) at 4.6 to 80 K/ps, at the stated density. Of several coolings of each, the amorphous one of lowest energy was annealed by the learned potential PET-MAD. The amorphous ones were 6 from NEP89. VASP, in r²SCAN+rVV10 without spin, then relaxed each glass's atoms at 0 K. Springs hindered gas molecules from forming while it was hot. The density is an input. So fast a quench leaves far more dangling bonds than a real film has, and the composition may really crystallise or unmix.", "caution": "Some of these results are doubtful; see the notes after them.", "cells": 6, "density": {"method": "It's an input.", "g_per_cm3": 2.0}, "pressure": {"method": "The static pressure at that density, in r²SCAN+rVV10 by our DFT code.", "known_error": "It was within 1.5 GPa of VASP's in 19 films. It depends on the quench, and isn't a prediction of a deposited film's stress.", "gpa": -0.2}, "thermal_conductivity": {"method": "Calculated by the harmonic theory of Allen and Feldman, in r²SCAN+rVV10 without spin, by our plane-wave PAW DFT code. That relaxed each cell's atoms again at its volume, to 0.003 eV/Å, and found its force constants by perturbation theory, at 500 eV and the k-point (¼, ¼, ¼). They were interpolated to 4×4×4 wavevectors, with the long-ranged forces of the Born charges. Those forces are left out in cells 2, 4, 5 and 6, where the filled and empty levels at that k-point, which may be a defect's, lie within 0.5 eV, and the levels there are smeared by 0.05 eV. A mode's diffusivity sums its couplings to the others by the heat flux, and we gave that sum's delta function a Gaussian's standard deviation of 1.1 to 1.2 meV, which is four spacings of the lower half of the modes. The modes have Bose–Einstein statistics, and the structure is frozen at every temperature. Anharmonicity, the long free paths of sound waves, any electrons' heat and a film's interfaces are left out.", "known_error": "It failed its check, and can read far too low. For 17 films of silicon nitride, silicon and carbon at room temperature, it gave a median 0.7 of the measured value, and 0.4 to 1.0 for eight in ten. It told them apart no better than one constant does. Hydrogenated silicon came out at a third of the measured value, and a bulk diamond-like carbon at under a tenth. Three carbon films read 0.8 to 1.5 at room temperature, and 0.4 to 0.9 at 100 K.", "numerical_tests": "In tests on ten networks' cells, more k-points moved the value at 300 K by 1% or less, and the Born charges' forces by up to 3%. Twice the atoms raised silicon's by 11%. VASP's force constants, with our own sum, agreed within about 1% in one cell.", "cautions": ["Some of these results are doubtful; see the notes after them."], "at_300_k_w_per_m_k": 0.551, "its_standard_error_over_the_cells": 0.01, "by_cell_at_300_k_w_per_m_k": {"1": 0.58, "2": 0.542, "3": 0.563, "4": 0.511, "5": 0.559, "6": 0.552}, "thermal_diffusivity_at_300_k_mm2_per_s": 0.333, "by_temperature_w_per_m_k": {"100 K": 0.344, "150 K": 0.441, "200 K": 0.497, "250 K": 0.53, "300 K": 0.551, "400 K": 0.575, "500 K": 0.587, "600 K": 0.594}, "notes_on_the_results": {"cautions": ["In cells 1, 2, 3, 4 and 6, halving or doubling the Gaussian changes the value at 100 K by 10 to 14%."]}}, "minimum_thermal_conductivity": {"method": "Cahill and Pohl's formula, for comparison, with the speeds of sound from Voigt's averages of VASP's r²SCAN+rVV10 elastic constants. For those a learned potential proposed how the ions follow a strain.", "known_error": "For 17 films, the value at 300 K was a median 0.75 of the measured one, and 0.55 to 1.5 for eight in ten. It told them apart no better than one constant does.", "longitudinal_and_transverse_speeds_km_per_s": [6.84, 4.04], "at_300_k_w_per_m_k": 1.0, "at_high_temperature_w_per_m_k": 1.2}, "thermodynamics": {"method": "Our harmonic sums over the same r²SCAN+rVV10 modes of our DFT code, at constant volume.", "known_error": "They weren't checked against measurements. They leave out anharmonicity, expansion, the glass transition and the configurational entropy.", "heat_capacity_j_per_g_k": {"100 K": 0.319, "150 K": 0.5, "200 K": 0.645, "250 K": 0.752, "300 K": 0.83, "400 K": 0.93, "500 K": 0.991, "600 K": 1.03}, "vibrational_entropy_at_300_k_j_per_k_and_mole_of_atoms": 17.0, "zero_point_energy_mev_per_atom": 97.5}, "vibrations": {"method": "Our sums over the same harmonic r²SCAN+rVV10 modes and Allen–Feldman diffusivities of our DFT code, with the cells pooled. A participation ratio is 1 where all atoms share a mode's energy equally.", "known_error": "They weren't checked against measurements. In four cells of various glasses, VASP's wavenumbers agreed within about 5 cm⁻¹ (root mean square). So small a cell describes the lowest band poorly, and overstates a localised mode's participation ratio.", "columns": ["per cent of the modes", "their mean diffusivity in mm²/s", "per cent of the conductivity at 300 K", "their mean participation ratio at Γ", "per cent of the infrared intensity at Γ, by the Born charges of cells 1 and 3"], "by_wavenumber_per_cm": {"0 to 200": [26.1, 0.607, 66.8, 0.43, 4.4], "200 to 400": [23.0, 0.3, 25.5, 0.35, 6.1], "400 to 600": [29.1, 0.082, 7.1, 0.22, 18.0], "600 to 800": [10.2, 0.025, 0.5, 0.05, 29.2], "800 to 1000": [2.4, 0.004, 0.0, 0.03, 4.9], "1000 to 1200": [0.9, 0.0, 0.0, 0.02, 1.3], "1200 to 1400": [0.2, 0.015, 0.0, 0.01, 14.0], "1400 to 1600": [0.1, 0.0, 0.0, 0.01, 0.1], "1600 to 1800": [0.1, 0.001, 0.0, 0.01, 2.5], "1800 to 2000": [0.2, 0.0, 0.0, 0.01, 1.7], "2000 to 2200": [4.7, 0.002, 0.0, 0.01, 11.2], "2200 to 2400": [1.2, 0.002, 0.0, 0.01, 3.7], "2400 to 2600": [1.5, 0.001, 0.0, 0.01, 2.7]}}, "notes_on_the_results": {"caution": ["Some or all of this glass's cells have partly unmixed, into domains about as wide as a cell. So the values can depend on the cell's size, and needn't be a uniform glass's."]}, "run_times": ["r²SCAN+rVV10 relaxation, perturbation theory with a field and Allen–Feldman sums in our DFT code, 2 runs (118 atoms): 1,723 to 1,875 s each on 16 vCPUs (AMD EPYC).", "r²SCAN+rVV10 relaxation, perturbation theory and Allen–Feldman sums in our DFT code, 4 runs (117 to 123 atoms): 1,625 to 2,673 s each on 16 vCPUs (AMD EPYC)."]}